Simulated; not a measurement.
{"formula": "PdTe", "space_group": "P6_3/mmc", "property": "dilute substitutional solute", "of": {"solute": "Sb"}, "method": {"name": "r²SCAN supercell, relaxed in a fixed cell and corrected for its strain", "program": "dft", "known_error": "In pure non-magnetic metals, plain r²SCAN missed 22 measured heats of solution by 0.13 eV on average and up to 0.5, 32 changes of volume by 0.6 Å³ and up to 3.8, with transition metals' the worst, and 18 bindings with a vacancy by 0.07 eV and up to 0.2, and all three heats at saturation were 0.3 to 0.7 eV too high; no compound was checked."}, "notes": ["One atom of Sb took the place of one of Te or Pd in a supercell of 48 atoms that repeats every 10.1 Å, and the atoms were relaxed in the fixed cell. Each of two unlike sites was calculated.", "The values leave out spin–orbit coupling."], "caution": "The crystal's structure or ground state is in some doubt; see the notes after the results.", "structure": {"cell": {"a": 4.183, "c": 5.739}, "sites": [["Pd", "2a", 0, 0, 0], ["Te", "2c", "1/3", "2/3", 0.25]], "relaxed_in": "r²SCAN", "starting_structure": "a measured one from the Crystallography Open Database"}, "values": {"replaces": "Te", "heat_of_solution_from_its_element_eV": -0.44, "chemical_potential_of_the_replaced_atom_for_that_heat_from_its_element_eV": -0.25, "heat_of_solution_at_saturation_eV": -0.03, "change_of_volume_Å3_per_solute_atom": -1.8}, "ground_state": {"method": "r²SCAN", "program": "dft", "energy_above_hull_meV_per_atom": 23, "magnetic_order": "none"}, "notes_on_the_results": {"notes": ["Its heat of solution on Te is −0.44 eV, counted from rhombohedral Sb (space group R-3m), so dissolving it gives off heat. By these energies the host lies above a mixture of other phases, and so can't grow in equilibrium. The conditions that those would set stand in for its growth, with a chemical potential, counted from the element at 0 K, of −0.25 eV for Te. The heat would be 1.21 eV on Pd. At saturation the heat on Te is −0.03 eV, with chemical potentials, counted from the elements at 0 K, of −0.41 eV for Sb and −0.25 eV for Te, in equilibrium with solid PdTe₂ from the Materials Project, solid Pd₃Te₂ from OQMD and solid Pd₂SbTe₂ (structure by analogy). That heat depends on how stable solid Pd₃Te₂ and solid Pd₂SbTe₂ really are, for which only a predicted structure was used. With little or no cost even then, it may dissolve far beyond the dilute limit, or form a compound that isn't listed. The host lies 23 meV per atom above its competing phases of other formulas, and is taken as level with them for the chemical potentials, which is a convention: setting them by the host and some of those phases could move a heat by many times that much.", "With the Sb on Te, relaxing moves the nearest atoms: 6 Pd by 0.04 Å inwards. The Sb stays on the site, and as nearest neighbours has 6 Pd at 2.77 Å. By the cell's stress and the host's bulk modulus, each atom of Sb would shrink the crystal by 1.8 Å³, or 8% of a mean atom's volume. This state has no moments, and no run started with one on the solute.", "On Pd the Sb would change the volume by +19.0 Å³, and has 2 Pd at 2.90 Å and 6 Te at 2.99 Å.", "No site between the atoms was calculated. Each cell was relaxed again after the Sb had been pushed 0.3 Å off its place, so that no symmetry could hold it. That gained no more than 0.02 eV. A lower form may still have been missed. Zero-point motion and the entropy of vibrations are left out.", "The remaining notes are on the crystal's structure and ground state.", "Learned potentials relaxed some other structures of this formula and put them higher, and DFT didn't calculate them, so one may still be lower."]}, "run_times": {"this_property": ["Choice of a supercell: 2 s on 16 vCPUs (Intel Xeon).", "r²SCAN single point, 3 runs (4 atoms, 1,536 k-points): 10 to 16 s each on 4 vCPUs (Intel Xeon), summing to 40 s.", "r²SCAN relaxation in a fixed cell, 6 runs (48 atoms, 3×3×3 k-mesh): from 28 s (4 steps) to 2.1 min (5 steps) on 16 vCPUs (AMD EPYC), summing to 6.0 min.", "r²SCAN single point, 4 runs (48 atoms): from 34 s (3×3×3 k-mesh, spin-polarised) to 80 s (128 k-points) on 16 vCPUs (AMD EPYC), summing to 3.6 min.", "Together these used 2.6 vCPU-hours.", "Its runs, timed or not, include those on the perfect crystal, but not any shared ones behind its elements' energies and its competing phases."]}}